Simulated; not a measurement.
{"property": "capture of carriers at a defect's level", "host": "monoclinic ZrO₂", "formula": "ZrO2", "space_group": "P2_1/c", "defect": "Al on a site of Zr", "symbol": "Al_Zr", "level": "(+1/0)", "series": ["Capture at the levels of Al_Zr in monoclinic ZrO₂", "Capture at the (+1/0) level of Al_Zr in monoclinic ZrO₂, alone and with a neighbouring defect", "Capture at the (+1/0) level of defects on a site of Zr in monoclinic ZrO₂", "Capture at the (+1/0) level of Al on a cation's site, in several hosts"], "method": "Every value is calculated by DFT, and not measured, in our plane-wave PAW DFT code. Each is under its method's name: the screened hybrid HSE06; DD-r²SCAN, which is r²SCAN with a share of 1/ε∞ = 0.206 of unscreened exact exchange; the middle-range hybrid HISS; or plain r²SCAN, whose gap is too narrow. The cell has 144 sites, on r²SCAN's lattice, with one mean-value k-point and smooth cutoffs centred on 510 eV (HSE06 and HISS) and 540 eV (DD-r²SCAN and r²SCAN). Each charge's start came from a search of many sites, shapes and spins in r²SCAN and HSE06, on an earlier build. HSE06 relaxed those starts. To find two states that a downhill path joins, one charge's structure is then given the other charge and relaxed. Each method relaxed both states at those spins, and followed each along the line through the minima, with closed shells kept unpolarised. Lower electronic states were searched for at both minima's structures, and not at the other points. The points take a looser SCF tolerance than the default, which moved a test's energy by under 0.2 meV. Where the carrier leaves its orbital on the defect, the difference of the two curves is extended as a straight line. Levels have Kumagai and Oba's correction (Phys. Rev. B 89, 195205), and count from that method's own band edges. The ions beyond the cell are added, as a second vibration that a point charge displaces, to the relaxation energies, Huang–Rhys factors, light, barriers and cross-sections. Cross-sections follow Alkauskas, Yan and Van de Walle (Phys. Rev. B 90, 075202), on each method's anharmonic curves. All take HSE06's electron–phonon coupling with the bands within 26 meV of the edge, uncorrected for the cell's charge, and a point charge's Sommerfeld factor at HSE06's harmonic mean mass. That analysis is by our own code. There is no spin–orbit coupling, dispersion term, vibrational entropy or narrowing of the gap by vibrations.", "lab_check": {"result": "This kind missed most of the marks that were set before it was compared with measurements. Only its levels passed. The figures are HSE06's, mostly for Si, Ge and GaN, and no gate oxide or silicon nitride was checked.", "levels": "Passed in HSE06 and DD-r²SCAN, and missed in the other two. 55 of 57 were found, and missed by 0.13 eV on average (10% of the gap), and by up to 0.67. DD-r²SCAN's missed by 0.13, HISS's by 0.18 and r²SCAN's by 0.28. Differences within a host missed by 0.14 eV, which is 90% of their mean size, though those over 0.2 eV had the right sign in 93% of pairs. The only three in oxides (Ga₂O₃ and ZnO) were all about 0.4 eV too shallow (34 to 71% of their depth). HSE06's gaps of GaN and AlN are 8% too narrow, and the other hybrids' 5 to 16% too wide. Oxides' gaps may be further off.", "relaxation_energies": "Missed. 20 were too large by 0.17 eV on average (53% of the measured mean), as an offset and not a factor, and the other hybrids' were larger still. In GaN about 0.07 eV of that comes from how the measured ones are defined. Changes within a host were good to 28%, and those over 0.1 eV had the right sign in 96% of pairs. Ten phonon energies were 37% too low, largely as they leave out the ions beyond the cell.", "light": "Missed. All 16 energies were too low, by 0.45 eV on average (17%; DD-r²SCAN's missed by 12% and HISS's by 11%) and by up to 1.3 in ZnO, though changes over 0.2 eV within a host all had the right sign. Ten widths in GaN were within 11% on average, but their order was unreliable.", "cross_sections": "Missed badly. 30 of 44 got a value. The 16 that release under three times their relaxation energy were off by a median factor of 10, and by up to 10⁵. The other 14 were off by a median factor of about 6,000, and by up to 10¹⁰ or more, nearly all too low, as were all 7 at attractive centres.", "barriers": "Missed. The cross-sections' own had a value for only 11, which missed by 0.02 eV on average, or as much as their size. Of the 16 classical barriers on the curves, 8 were under 0.1 eV, and the rest were 0.12 to 2.3 eV. So a high barrier or a small cross-section here doesn't show that the real capture is slow."}, "known_error": "A random sample, of 69 levels of 25 defects, was repeated in HSE06 in a cell about twice as large, at one k-point. In gaps over 2 eV the levels moved by 0.3% of the gap on average, the relaxation energies by 1.5% of their mean and the barriers by 5% of theirs. In narrower gaps those were 1.3%, 7% and 27%, the last mostly in a few cases. Cross-sections typically moved under twofold, but at worst by over 10⁵ (in Ge). By the later, fuller set of those repeats, about one in nine distances between the minima, and one in seven Huang–Rhys factors, moved by 10% or more. Searching 26 crossings in all coordinates changed their barriers by about 20% of their mean, and lowered 5 by over 0.1 eV. In a small cell, VASP's HSE06 repeated 172 sums of the two relaxation energies to 0.3% of their mean in the wider gaps, and to 0.5% in the narrower. In one more it ended in another electronic state, and was 55% higher. A barrier that rests on an extended curve is rough. Searching 61 defects again, with three times the random moves, found a lower state at 7 of their 183 stable charges (4%).", "definitions": "Q is the mass-weighted distance along the straight line from the higher charge's minimum (x = 0) to the lower's (x = 1). A charge's relaxation energy is its energy at the other's structure above its own minimum. Its phonon energy is from the cell's curvature along Q about that minimum, and its Huang–Rhys factor counts the phonons in its relaxation. A barrier on the curves is the least classical energy at which the two states meet, with the carrier at its band's edge. Tunnelling or a crossing off the line can make a real activation energy far lower, and a repulsive centre's field adds to it. Marcus's is (released − λ)²/4λ, for the mean relaxation energy λ, where the two are within twofold. A capture is inverted if it releases more than the final charge's relaxation energy. Light's energies are vertical ones, between the level and that band's edge. They're given where they lie in the gap and both charges keep the carrier on the defect, and don't show that it glows. A width is at half height, for a Gaussian. It takes one vibration along the line for all those in the cell, and so is narrower than they would give wherever soft and stiff ones both take part. A cross-section is for direct capture by many phonons alone, into one final structure, and is the coefficient over √(3kT/m), with the density-of-states mass. It leaves out capture through excited or hydrogen-like states, other vibrations, Auger capture and light, so a real one can be far larger. The carrier is taken to be in its band, though many oxides trap holes by themselves. A host's atom between the sites, with an empty site beside it, has sometimes just swung aside by about 1 Å, with its bonds whole. A small v is a vacancy.", "notes_with_values_in_HSE06_unless_they_name_another_method": ["In this host HSE06 traps a hole with no defect, about 0.18 eV from its band's edge. So a defect binds one only by as much as its level is deeper than that.", "Some of these results are doubtful; see the notes after them."], "band_gap_eV": {"HSE06": 5.29, "DD-r²SCAN": 6.01, "HISS": 6.14, "r²SCAN": 4.15}, "level_above_valence_band_eV": {"HSE06": 0.58, "DD-r²SCAN": 0.99, "HISS": 1.05, "r²SCAN": 0.01}, "distance_between_the_minima_u½Å": {"HSE06": 2.33, "DD-r²SCAN": 2.4, "HISS": 2.52, "r²SCAN": 1.92}, "longest_move_of_an_atom_Å": {"HSE06": 0.13, "DD-r²SCAN": 0.13, "HISS": 0.14, "r²SCAN": 0.14}, "part_of_each_relaxation_energy_from_ions_beyond_the_cell_eV": 0.27, "states": [{"charge": 1, "net_spin_μB": 2, "structure_in_HSE06": "One Al lies 0.40 Å from a 7-fold site of Zr, with 6 O at 1.86 to 2.09 Å.", "relaxation_is_a_rough_one_from_an_extended_curve_in": "HSE06, DD-r²SCAN and r²SCAN", "relaxation_energy_eV": {"HSE06": 1.02, "DD-r²SCAN": 1.14, "HISS": 1.29, "r²SCAN": 0.65}, "phonon_energy_meV": {"HSE06": 35, "DD-r²SCAN": 36, "HISS": 37, "r²SCAN": 30}, "Huang_Rhys_factor": {"HSE06": 24.0, "DD-r²SCAN": 27.0, "HISS": 31.0, "r²SCAN": 16.0}}, {"charge": 0, "net_spin_μB": 1, "structure_in_HSE06": "One Al lies 0.40 Å from a 7-fold site of Zr, with 6 O at 1.86 to 2.11 Å.", "relaxation_energy_eV": {"HSE06": 1.17, "DD-r²SCAN": 1.27, "HISS": 1.39, "r²SCAN": 0.77}, "phonon_energy_meV": {"HSE06": 39, "DD-r²SCAN": 40, "HISS": 40, "r²SCAN": 38}, "Huang_Rhys_factor": {"HSE06": 26.0, "DD-r²SCAN": 28.0, "HISS": 31.0, "r²SCAN": 16.0}}], "electron_capture": {"reaction": "Al_Zr(+1) + e⁻ → Al_Zr(0)", "centre": "attractive", "energy_released_eV": {"HSE06": 4.71, "DD-r²SCAN": 5.02, "HISS": 5.08, "r²SCAN": 4.15}, "barrier_rests_on_an_extended_curve_in": "HSE06, DD-r²SCAN, HISS and r²SCAN", "barrier_on_the_curves_eV": {"HSE06": "over 2.5", "DD-r²SCAN": "over 2.5", "HISS": "over 2.5", "r²SCAN": "over 2.5"}, "Marcus's_barrier_eV": {"HSE06": "over 2.5", "DD-r²SCAN": "over 2.5", "HISS": "over 2.5", "r²SCAN": "over 2.5"}, "emitted_light_eV": {"HSE06": 3.54, "DD-r²SCAN": 3.75, "HISS": 3.69, "r²SCAN": 3.38}, "its_width_at_0_K_eV": {"HSE06": 0.53, "DD-r²SCAN": 0.57, "HISS": 0.6, "r²SCAN": 0.45}, "doubts_on_the_cross_section": "In HSE06 the capture releases over three times its relaxation energy, where one vibration gives far too little, and other routes usually take over. The coupling along the line is very weak, as it is where symmetry forbids it, so other vibrations, or a band just past the edge, may carry the capture. An attractive centre often captures much faster through its hydrogen-like states.", "direct_multiphonon_cross_section_at_300_K_cm²": {"HSE06": "under 1e-24", "DD-r²SCAN": "under 1e-24", "HISS": "under 1e-24", "r²SCAN": "under 1e-24"}, "in_HSE06": {"coupling_eV_per_u½Å": 0.0018, "coupling_taken_at": "Al_Zr(+1)", "Sommerfeld_factor_at_300_K": 9.7}}, "hole_capture": {"reaction": "Al_Zr(0) + h⁺ → Al_Zr(+1)", "centre": "neutral", "energy_released_eV": {"HSE06": 0.58, "DD-r²SCAN": 0.99, "HISS": 1.05, "r²SCAN": 0.01}, "barrier_rests_on_an_extended_curve_in": "HSE06, DD-r²SCAN and r²SCAN", "barrier_on_the_curves_eV": {"HSE06": 0.06, "DD-r²SCAN": 0.01, "HISS": 0.01}, "Marcus's_barrier_eV": {"HSE06": 0.06, "DD-r²SCAN": 0.01, "HISS": 0.02, "r²SCAN": 0.17}, "absorbed_light_that_frees_the_carrier_eV": {"HSE06": 1.75, "DD-r²SCAN": 2.26, "HISS": 2.45, "r²SCAN": 0.77}, "direct_multiphonon_cross_section_at_300_K_cm²": {"HSE06": 1.9e-15, "DD-r²SCAN": 1e-14, "HISS": 8.6e-15, "r²SCAN": 1.1e-17}, "its_range_among_the_hybrids_in_decades": 0.7, "in_HSE06": {"coupling_eV_per_u½Å": 0.025, "coupling_taken_at": "Al_Zr(+1)", "Sommerfeld_factor_at_300_K": 1.0, "coefficient_at_300_K_cm³_per_s": 1.2e-08, "cross_section_cm²": {"150 K": 1.8e-15, "450 K": 1.9e-15}, "its_activation_energy_near_300_K_eV": 0.0}}, "agreement_between_methods": {"the_level_lies": {"in the gap's lower half": "HSE06, DD-r²SCAN, HISS and r²SCAN"}, "the_lower_barrier_on_the_curves_is": {"the hole's": "HSE06, DD-r²SCAN, HISS and r²SCAN"}, "the_electron's_capture_is": {"inverted": "HSE06, DD-r²SCAN, HISS and r²SCAN"}, "the_hole's_capture_is": {"not inverted": "HSE06, DD-r²SCAN, HISS and r²SCAN"}, "range_of_λ_among_the_hybrids_as_percent_of_its_mean": 20}, "atoms_in_HSE06": {"orbital_that_takes_the_carrier": "By Löwdin's projections at x = 0.5 and one k-point, which can make like atoms differ, it has 60% on O7 (mostly p), 7% on O4 (mostly p) and 7% on O8 (mostly p), and 3% on the half of the atoms that is furthest from the defect.", "bonds_and_near_distances_that_change_most_Å_from_+1_to_0": ["Zr3–O7 2.213 → 2.049", "O4–Zr4 2.631 → 2.480", "Zr1–O7 2.229 → 2.136", "Zr2–O7 2.153 → 2.072", "Zr5–O6 2.417 → 2.336", "Zr1–O9 2.042 → 2.116"], "columns": "atom | place at x = 0, in Å from the defect's middle | move to x = 1, in Å | moments at x = 0 and 1, in μB | Bader charges likewise", "nearest_atoms": ["Al1 | 0.00 0.00 0.00 | -0.01 0.01 0.01 | 0.01 0.01 | 2.59 2.59", "O1 | -1.63 0.88 -0.01 | -0.01 0.01 -0.01 | 0.03 0.03 | -1.43 -1.43", "O2 | -0.74 -0.87 -1.55 | -0.01 0.01 0.00 | 0.02 0.02 | -1.42 -1.41", "O3 | 1.06 1.31 -0.94 | 0.00 0.00 -0.01 | 0.00 0.00 | -1.47 -1.47", "O4 | 0.75 0.93 1.59 | -0.05 0.12 0.00 | 0.08 0.00 | -1.43 -1.47", "O5 | 1.46 -1.27 -0.49 | 0.00 0.02 -0.04 | 0.04 0.01 | -1.45 -1.47", "O6 | -0.98 -1.53 1.04 | -0.09 0.01 -0.03 | 0.86 0.83 | -0.85 -0.86", "O7 | 1.35 -1.47 2.18 | -0.07 -0.03 0.01 | 0.73 0.01 | -0.86 -1.33", "Zr1 | 2.27 -2.85 0.69 | -0.06 0.06 0.07 | 0.00 0.00 | 2.73 2.74", "Zr2 | 1.85 0.24 3.39 | -0.04 -0.10 -0.07 | 0.00 0.00 | 2.73 2.73", "Zr3 | -0.42 -2.48 3.04 | 0.07 0.05 -0.02 | 0.01 0.00 | 2.73 2.72", "Zr4 | -0.46 2.82 2.96 | 0.03 -0.03 -0.02 | 0.00 0.00 | 2.71 2.72", "Zr5 | -2.96 -2.88 0.72 | 0.01 0.00 0.01 | 0.00 0.01 | 2.72 2.72", "O8 | 2.99 -3.51 2.63 | 0.07 -0.09 -0.01 | 0.06 0.00 | -1.31 -1.33", "O9 | 3.46 -4.35 -0.01 | -0.01 0.03 0.00 | 0.00 0.00 | -1.34 -1.34"]}, "curves_in_HSE06": {"columns": "x | Q in u½Å | the cell's energy in eV above its own minimum, of Al_Zr(+1) | of Al_Zr(0). Brackets mark a point that the curve leaves out, as one charge's electrons are changing their state there or before it, and a dash one that wasn't obtained.", "points": ["-1.80 | -4.20 | 2.596 | –", "-1.32 | -3.08 | 1.397 | –", "-0.86 | -2.01 | 0.600 | –", "-0.42 | -0.98 | 0.143 | (1.516)", "0.00 | 0.00 | 0.000 | 0.905", "0.25 | 0.58 | 0.050 | 0.529", "0.50 | 1.17 | 0.196 | 0.241", "0.75 | 1.75 | 0.426 | 0.062", "1.00 | 2.33 | (0.603) | 0.000", "1.38 | 3.22 | (0.745) | 0.149", "1.75 | 4.10 | (1.185) | 0.613", "2.13 | 4.97 | (1.959) | 1.414", "2.51 | 5.85 | (3.131) | 2.618"]}, "host_crystal": {"primitive_cell_Å": ["5.1534 0.0000 -0.0098", "0.0000 5.2249 0.0000", "-0.8617 0.0000 5.2606"], "supercell_matrix": [[-1, -2, -1], [1, -2, 1], [-2, 1, 1]], "nearest_image_Å": 12.5, "means_over_directions_in_r²SCAN": {"optical_permittivity": 4.86, "static_permittivity": 20.1, "mean_longitudinal_optical_phonon_meV": 87}, "masses_of_one_band_and_valley_in_HSE06": {"electron": {"density_of_states": 3.1, "harmonic_mean": 1.4}, "hole": {"density_of_states": 3.3, "harmonic_mean": 2.6}}}, "notes_on_the_results": {"notes_with_values_in_HSE06_unless_they_name_another_method": ["The search for starts, in HSE06 or r²SCAN, met a state well under its own lowest Al_Zr(+1), at this charge or another, in which the host had rearranged further or another defect had formed. That state wasn't taken as a start.", "The search for starts, in HSE06 or r²SCAN, met a state well under its own lowest Al_Zr(0), at this charge or another, in which the host had rearranged further or another defect had formed. That state wasn't taken as a start.", "With no defect, this host traps two holes in HSE06 as an O–O bond, and this level is little deeper than that, if at all. "]}, "run_times": ["HSE06 relaxation and search for lower electronic states in our DFT code, 3 runs (144 atoms): 29 to 39 s each on one H100.", "HSE06 in our DFT code: both charges' relaxations, the points of both curves, and the searches for lower electronic states (144 atoms): 239 s on one H100.", "HSE06 relaxation of the perfect supercell, and band edges in the primitive cell, in our DFT code (144 atoms): 16 s on one H200.", "HSE06 electron–phonon couplings with the band edges in our DFT code (144 atoms): 106 s on one H100.", "DD-r²SCAN in our DFT code: both charges' relaxations, the points of both curves, and the searches for lower electronic states (144 atoms): 290 s on one H100.", "DD-r²SCAN relaxation of the perfect supercell, and band edges in the primitive cell, in our DFT code (144 atoms): 24 s on one H200.", "HISS in our DFT code: both charges' relaxations, the points of both curves, and the searches for lower electronic states (144 atoms): 295 s on one H100.", "HISS relaxation of the perfect supercell, and band edges in the primitive cell, in our DFT code (144 atoms): 33 s on one H200.", "r²SCAN in our DFT code: both charges' relaxations, the points of both curves, and the searches for lower electronic states (144 atoms): 780 s on 32 vCPUs (AMD EPYC).", "r²SCAN relaxation of the perfect supercell, and band edges in the primitive cell, in our DFT code (144 atoms): 12 s on 32 vCPUs (AMD EPYC)."]}